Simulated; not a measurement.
{"formula": "Ca4PbS5", "space_group": "C2/m", "property": "Bader charges", "method": {"name": "r²SCAN, with Bader's analysis of the density", "program": "our DFT code", "known_error": "In our tests on over 100 crystals, our DFT code's and VASP's mean charges of an element differed by 0.01 e in the median, and by about 0.3 e at most, in perchlorates, where our DFT code's match a calculation with all the electrons."}, "notes": ["Sites are numbered by element in the order of the structure's list, and are given only where an element's atoms differ by 0.05 e or more.", "A Bader charge is not an oxidation state: in a salt it's usually smaller, and in an alloy it also counts how the atoms share the space.", "Our own script averages the atoms' charges, and gives any maximum of the density on a bond between two like atoms of a non-metal or metalloid to those atoms.", "The values leave out spin–orbit coupling.", "The remaining notes are on the crystal's structure and ground state.", "The gap in r²SCAN is typically 20 to 30% too narrow, by our tests."], "structure": {"cell": {"a": 13.531, "b": 4.062, "c": 9.999, "beta": 119.58}, "sites": [["Ca", "4i", 0.2022, 0, 0.7969], ["Ca", "4i", 0.4027, 0, 0.6015], ["Pb", "2a", 0, 0, 0], ["S", "2c", 0, 0, 0.5], ["S", "4i", 0.203, 0, 0.3081], ["S", "4i", 0.3939, 0, 0.1054]], "relaxed_in": "r²SCAN", "starting_structure": "a calculated one from the Alexandria database"}, "values": {"mean_charges_e": {"Ca": 1.52, "Pb": 1.06, "S": -1.43}, "charges_of_unlike_sites_e": {"S1": -1.53, "S2": -1.45, "S3": -1.37}, "mean_basin_volumes_Å3": {"Ca": 13.5, "Pb": 23.7, "S": 32.3}}, "ground_state": {"method": "r²SCAN", "program": "our DFT code", "energy_above_hull_meV_per_atom": 14, "magnetic_order": "none"}, "run_times": {"this_property": ["Our DFT code, r²SCAN single point with Bader charges (10 atoms, 180 k-points): 29 s on 4 vCPUs (Intel Xeon)."]}}